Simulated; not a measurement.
{"formula": "MnPd14Ge", "space_group": "Amm2", "property": "altermagnetism and spin splitting", "method": {"name": "r²SCAN", "program": "dft", "known_error": "Its classing of a given order agreed with a second analysis for all 137 antiferromagnets in our tests, so it is as sure as the calculated order and structure."}, "notes": ["In the calculated order, spins are opposed in all of the Mn–Mn pairs at 5.48 Å and in none at 5.67 Å. The real crystal's pattern can be another.", "The remaining notes are on the crystal's structure and ground state.", "r²SCAN can give a metal moments that are too large, or that the real one lacks, and can choose the wrong order."], "values": {"is_altermagnet": false, "largest_spin_moment_within_a_sphere_μB": 4.1}, "structure": {"cell": {"a": 8.973, "b": 5.669, "c": 9.376}, "sites": [["Mn", "2a", 0, 0, 0], ["Pd", "2b", 0.5, 0, 0.1332], ["Pd", "2b", 0.5, 0, 0.6361], ["Pd", "4c", 0.2509, 0, 0.8169], ["Pd", "4c", 0.2525, 0, 0.3121], ["Pd", "4d", 0, 0.248, 0.2582], ["Pd", "4e", 0.5, 0.249, 0.3868], ["Pd", "8f", 0.2358, 0.2447, 0.5629], ["Ge", "2a", 0, 0, 0.4975]], "relaxed_in": "r²SCAN", "starting_structure": "a calculated one from the Alexandria database"}, "ground_state": {"method": "r²SCAN", "program": "dft", "energy_above_hull_meV_per_atom": 55, "magnetic_order": "antiferromagnetic"}, "notes_on_the_results": {"notes": ["It isn't an altermagnet, since a translation takes one spin's atoms to the other's, which makes the two spins' bands the same at every k-point. None of the orders that were searched is one."]}}